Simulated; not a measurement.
{"formula": "LaMgIr4", "space_group": "F-43m", "property": "plasma frequency and Fermi velocity", "method": {"name": "r²SCAN", "program": "The DFT code and BoltzTraP2 26.3.1", "known_error": "In our tests on 28 metals, its plasma frequencies missed the measured ones by 13% in the median and were mostly too high, most of all in the magnets Fe and FeSn, at 1.7 and 2.6 times the measured."}, "notes": ["BoltzTraP2 interpolated the bands from 72 irreducible k-points. The sums over the Fermi surface are at 300 K, without spin–orbit coupling. The plasma frequency is Drude's, unscreened. All electrons are taken to have one mean free path λ, which isn't calculated. Correlations that make electrons heavier are left out."], "values": {"plasma_frequency_eV": 3.17, "rms_fermi_velocity_1e5_m_per_s": 2.5, "resistivity_times_mean_free_path_1e-16_ohm_m2": 13.3}, "structure": {"cell": {"a": 7.545}, "sites": [["La", "4a", 0, 0, 0], ["Mg", "4c", 0.25, 0.25, 0.25], ["Ir", "16e", 0.6244, 0.6244, 0.6244]], "relaxed_in": "r²SCAN", "starting_structure": "a calculated one from the Alexandria database"}, "ground_state": {"method": "r²SCAN", "program": "dft", "energy_above_hull_meV_per_atom": 73, "magnetic_order": "none"}, "notes_on_the_results": {"notes": ["On their own k-mesh, these sums have 1.10 states per eV and atom at the Fermi level."]}, "run_times": {"this_property": ["r²SCAN single point with band energies, 3 runs (6 atoms, 432 k-points): from 11 s (bands at 72 k-points) to 35 s (bands at 320 k-points) on 4 vCPUs (AMD EPYC), summing to 59 s.", "BoltzTraP2, band interpolation and Boltzmann transport, 2 runs (6 atoms, 7 bands): 6 s (35 irreducible k-points) and 6 s (72 irreducible k-points) on 4 vCPUs (AMD EPYC).", "Together these used 4.7 vCPU-minutes."]}}